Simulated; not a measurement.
{"formula": "CsAgCdCl4", "space_group": "P2_1/m", "property": "orbital make-up of the electronic states", "method": {"name": "r²SCAN+rVV10, with Löwdin's projections of the states", "program": "our DFT code", "known_error": "In our tests on 61 crystals, our DFT code and VASP agreed within 0.05 eV on a centre and 1 point on a share nine times in ten, but another choice of orbitals often changes a share by 10 to 60% of itself, and typically moves a centre by 0.1 eV, or by 0.3 for an early metal's d and 0.7 for a metal's p."}, "notes": ["Our DFT code projects the states on free atoms' orbitals, made orthogonal by Löwdin's method, and our own script averages over energy, so counts and shares are approximate.", "A shell's centre is the mean energy of the middle 80% of its filled states, over all its element's atoms, and its marks are the means around their 10% and 90% points. Its count includes its share of the bonds, so a formally empty shell has one too.", "In our tests against measurement (in arXiv:1505.05245 and arXiv:2007.11150), r²SCAN put the d states of Zn and Cd 1.6 to 3.2 eV too high.", "Energies are from the valence-band top, and states are counted down to −12 eV, or −17 for Cs 5p, Cd 4d and Cl 3p. A shell may have gaps between its marks, so its centre is a mean and needn't be a level. Weight in a distant band can pull a mark far out, and the centre too.", "The shares of the highest filled and the lowest empty state are means over any states that are degenerate with them. Those within 0.3 eV can differ, since a flatter band nearby can outweigh that state.", "The empty d shell of Cs isn't projected on, so the other atoms' shares take in part of that weight.", "These states are calculated without spin–orbit coupling, which would split Cs 5p.", "The remaining notes are on the crystal's structure and ground state.", "r²SCAN+rVV10 puts Cu's and Ag's filled d levels too high, so such a compound's gap is typically 1 to 2 eV too narrow, and can close."], "caution": "Some of these results are doubtful; see the notes after them.", "values": {"filled_shells": {"Cs 5p": {"electrons_per_atom": 6.0, "centre_eV": -7.01, "lower_mark_eV": -7.2, "upper_mark_eV": -6.8}, "Ag 4d": {"electrons_per_atom": 9.9, "centre_eV": -1.76, "lower_mark_eV": -3.3, "upper_mark_eV": -0.5}, "Cd 4d": {"electrons_per_atom": 10.0, "centre_eV": -7.65, "lower_mark_eV": -7.8, "upper_mark_eV": -6.9}, "Cl 3p": {"electrons_per_atom": 5.7, "centre_eV": -2.33, "lower_mark_eV": -3.9, "upper_mark_eV": -0.9}}, "shares_within_0.3_eV_of_the_valence_band_top_percent": {"Cl 3p": 53, "Ag 4d": 45, "the rest": 1}, "shares_within_0.3_eV_of_the_conduction_band_bottom_percent": {"Cl 3p": 16, "the rest": 83}, "shares_of_the_highest_filled_state_percent": {"Cl 3p": 57, "Ag 4d": 42, "the rest": 1}, "shares_of_the_lowest_empty_state_percent": {"Cl 3p": 13, "the rest": 86}}, "structure": {"cell": {"a": 6.381, "b": 7.131, "c": 9.326, "beta": 106.02}, "sites": [["Cs", "2e", 0.2457, 0.25, 0.0583], ["Ag", "2e", 0.1447, 0.25, 0.5124], ["Cd", "2e", 0.7721, 0.25, 0.6649], ["Cl", "2e", 0.4952, 0.25, 0.4272], ["Cl", "2e", 0.6683, 0.25, 0.8993], ["Cl", "4f", 0.0619, -0.0025, 0.7079]], "relaxed_in": "r²SCAN+rVV10", "starting_structure": "a calculated one from the Alexandria database"}, "ground_state": {"method": "r²SCAN+rVV10", "program": "our DFT code", "energy_above_hull_meV_per_atom": 82, "magnetic_order": "none"}, "notes_on_the_results": {"notes": ["The highest energy at which Cs 5p holds most of the states is −6.85 eV, and the next band begins 2.20 eV above that.", "The rest of the states lies in shells that aren't named, such as most elements' outer s, or in no orbital, as between the atoms. At the conduction-band bottom it is so large that the named shells are a poor description. Most metals' empty p shells aren't projected on, so their neighbours' counts and shares take in part of that weight."]}, "run_times": {"this_property": ["Our DFT code, r²SCAN+rVV10 single point with density of states (14 atoms, 48 k-points, 504-point k-mesh for the density of states): 56 s on 16 vCPUs (Intel Xeon)."]}}